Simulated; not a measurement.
{"formula": "Ag2ScGaS4", "space_group": "I-4", "property": "lattice thermal conductivity", "of": {"temperature_K": 300}, "method": {"name": "the phonons' Boltzmann equation with three-phonon, four-phonon and isotope scattering, and wave-like tunnelling between branches, on forces from r²SCAN", "program": "The DFT code, phono3py 4.13 and FourPhonon 1.3, with our own scripts for the force constants", "known_error": "In our test of r²SCAN near 300 K on 7 crystals with such strongly damped phonons, it was typically a factor of 1.4 from the measured value, and mostly too low."}, "notes": ["The crystal is taken as perfectly ordered, and any mixing of its elements on one kind of site, as in a solid solution, would usually lower the conductivity, and greatly if their masses differ widely.", "The conductivity is a mean over directions, for the perfect lattice as it is at 0 K, whether or not that survives to this temperature.", "The force constants were fitted to the forces in 178 randomly displaced supercells, with Born charges found by perturbation theory with r²SCAN.", "The strongest bonds set the cubic forces' share, which says little of a loosely held atom.", "The carriers' medians are weighted by the heat that each mode carries, and that of the free path needn't be the product of the other two. These medians follow whichever modes still carry the heat, so more scattering can raise them.", "Branches are counted from the lowest at each wavevector.", "The phonons' mesh has 1,210 wavevectors, and a listed mode's share of the heat is that of all its equivalent wavevectors together. The modes nearest Γ also stand for the longer waves that the mesh misses, so their shares, and those of the lowest frequencies, depend on the mesh. The four-phonon rates are sampled at random, so the lifetime and share of a mode that is scattered mostly that way can be far off.", "Tunnelling between branches is in the conductivity, and is left out of the shares of the heat and of the medians.", "An element's sites are numbered in the order in which the structure lists them.", "Wavevectors q are in the reciprocal axes of the conventional cell.", "The remaining notes are on the crystal's structure and ground state.", "r²SCAN puts Cu's and Ag's filled d levels too high, so such a compound's gap is typically 0.6 to 1.1 eV too narrow, and can close."], "caution": "Some of these results are doubtful; see the notes after them.", "values": {"conductivity_W_per_m_K": 0.63, "conductivity_by_axis_W_per_m_K": {"a": 0.67, "b": 0.67, "c": 0.57}, "isotopically_pure_conductivity_W_per_m_K": 0.64, "conductivity_in_100_nm_grains_W_per_m_K": 0.55, "conductivity_by_axis_within_one_100_nm_grain_W_per_m_K": {"a": 0.57, "b": 0.57, "c": 0.5}, "frequency_below_which_heat_is_carried_in_100_nm_grains_cm-1": {"50%": 35, "90%": 167}, "percent_of_heat_by_the_lowest_three_branches_in_100_nm_grains": 55, "lattice_thermal_diffusivity_mm2_per_s": 0.38, "isochoric_heat_capacity_MJ_per_m3_K": 1.65, "heat_carriers": {"median_free_path_nm": 7.7, "median_speed_km_per_s": 1.4, "median_lifetime_ps": 5.3, "percent_of_heat_capacity_that_carries_half_the_heat": 0.88}, "frequency_below_which_heat_is_carried_cm-1": {"50%": 27, "90%": 140}, "percent_of_heat_by_frequency_cm-1": {"0 to 50": 71, "50 to 100": 11, "100 to 150": 9, "150 to 200": 1, "200 to 250": 1, "250 to 300": 2, "300 to 350": 3, "over 350": 3}, "percent_of_heat_by_branch": {"1": 23, "2": 28, "3": 11, "4": 4, "5": 8, "6": 4, "7 to 24": 22}, "modes_that_carry_the_most_heat": [{"branch": 2, "at": "q = (1/11, 0, 0)", "equivalent_wavevectors": 4, "frequency_cm-1": 10, "speed_km_per_s": 1.8, "lifetime_ps": 61, "percent_of_heat": 5.3}, {"branch": 1, "at": "q = (1/11, 0, 1/5)", "equivalent_wavevectors": 8, "frequency_cm-1": 11, "speed_km_per_s": 1.4, "lifetime_ps": 43, "percent_of_heat": 4.1}, {"branch": 2, "at": "q = (1/11, 0, 1/5)", "equivalent_wavevectors": 8, "frequency_cm-1": 18, "speed_km_per_s": 2.0, "lifetime_ps": 19, "percent_of_heat": 3.7}, {"branch": 1, "at": "q = (1/11, 0, 0)", "equivalent_wavevectors": 4, "frequency_cm-1": 9, "speed_km_per_s": 1.8, "lifetime_ps": 40, "percent_of_heat": 3.5}, {"branch": 2, "at": "q = (1/11, 1/11, 1/5)", "equivalent_wavevectors": 8, "frequency_cm-1": 15, "speed_km_per_s": 1.5, "lifetime_ps": 32, "percent_of_heat": 3.2}, {"branch": 3, "at": "q = (0, 0, 1/5)", "equivalent_wavevectors": 2, "frequency_cm-1": 25, "speed_km_per_s": 3.7, "lifetime_ps": 10, "percent_of_heat": 2.3}, {"branch": 1, "at": "q = (1/11, 1/11, 0)", "equivalent_wavevectors": 4, "frequency_cm-1": 10, "speed_km_per_s": 1.3, "lifetime_ps": 53, "percent_of_heat": 2.2}, {"branch": 3, "at": "q = (1/11, 0, 0)", "equivalent_wavevectors": 4, "frequency_cm-1": 22, "speed_km_per_s": 3.9, "lifetime_ps": 5.3, "percent_of_heat": 2.1}], "heat_capacity_weighted_anharmonic_linewidth_percent_of_frequency": 5.5, "cubic_forces_at_classical_thermal_displacements_percent_of_harmonic": 23, "four_phonon_percent_of_heat_carrying_phonons_scattering": 35, "tunnelling_percent_of_conductivity": 22}, "structure": {"cell": {"a": 5.739, "c": 11.105}, "sites": [["Ag", "2a", 0, 0, 0], ["Ag", "2c", 0, 0.5, 0.25], ["Sc", "2b", 0, 0, 0.5], ["Ga", "2d", 0, 0.5, 0.75], ["S", "8g", 0.2213, 0.2641, 0.6306]], "relaxed_in": "r²SCAN", "starting_structure": "a calculated one from the Alexandria database"}, "ground_state": {"method": "r²SCAN", "program": "dft", "energy_above_hull_meV_per_atom": 74, "magnetic_order": "none"}, "notes_on_the_results": {"notes": ["The conductivity would be 58% higher without four-phonon scattering, and unchanged in the relaxation-time approximation.", "Our own correction for the longest sound waves, which phono3py's mesh samples poorly, gives 10% of the conductivity.", "The grains' walls are taken to scatter every phonon. The conductivity in grains includes 0.14 W/(m K) of tunnelling, which was calculated again with the walls' scattering added to the modes' widths. The values by axis within one grain include tunnelling.", "Tunnelling isn't calculated again for the mean values without four-phonon scattering and with one isotope of each element, but is held at 0.14 W/(m K).", "By the fitted force constants, the lowest optical mode at Γ is 33 cm⁻¹, moving the atoms mostly perpendicular to c, with 81% of its kinetic energy on Ag (41% on Ag2 and 40% on Ag1) and 14% on S; and the lowest mode of the waves that double the cell, at q = (1/2, 0, 1/2), is 27 cm⁻¹, with 87% of its kinetic energy on Ag (63% on Ag2 and 24% on Ag1) and 12% on S. Under 40 cm⁻¹ the fit can be off by tens of cm⁻¹, and can hide a weak instability. A mode can be low because its atoms are heavy, so these shares needn't show which atom is held most loosely.", "At 300 K its phonons are strongly damped. Heat then also shifts their frequencies, which is left out, and can change the value by a third or more.", "A separate calculation of its harmonic spectrum, by frozen waves, found no imaginary mode at its own wavevectors."]}, "run_times": {"this_property": ["Drawing of randomly displaced supercells: 1 s on 4 vCPUs (AMD EPYC).", "r²SCAN single point, 100 runs: from 8 s to 25 s (both of those: 40 atoms, 9 k-points) on 16 vCPUs (Intel Xeon), summing to 25 min.", "r²SCAN single point, 82 runs: from 20 s (24 atoms, 9 k-points) to 40 s (32 atoms, 9 k-points) on 4 vCPUs (Intel Xeon), summing to 41 min.", "r²SCAN DFPT permittivity and Born charges with their ground state (8 atoms, 75 k-points, further k-points of its own for the field's response): 22 s on 16 vCPUs (Intel Xeon).", "phono3py and FourPhonon, phonon Boltzmann transport with three-phonon scattering and randomly sampled four-phonon processes, after a fit of force constants to given forces (8 atoms, 1,210 three-phonon q-points): 2.1 min on 16 vCPUs (Intel Xeon).", "Together these used 10 vCPU-hours."]}}